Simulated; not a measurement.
{"formula": "Bi7O5F11", "space_group": "C2", "property": "relaxed structure and ground state", "method": {"name": "SCAN", "program": "VASP 6.6.1", "in_general": "The crystal is relaxed with density functional theory in VASP, a plane-wave PAW code, using SCAN, a meta-GGA functional, with spin. DFT starts from a learned potential's guess (PET-MAD or PET-OMat) where that lies near the starting structure, and from the starting structure too where the guess goes far. A few collinear magnetic orders are tried wherever a moment survives, and the relaxation keeps the starting symmetry unless such an order lowers it. All this is at 0 K, for perfectly ordered crystals, without zero-point energy, spin–orbit coupling, a Hubbard U or long-range dispersion forces. VASP gives the energies, forces and stresses, and our own optimiser moves the atoms and the cell, with the stress corrected for the finite cutoff.", "caveats": ["Spin–orbit coupling, which is left out, may narrow this gap. In our tests on 266 insulators with bismuth, pooled over methods from PBE and r²SCAN to hybrids and G₀W₀, it took 0.45 eV off the gap in the median, and up to 1.7."]}, "structure": {"cell": {"a": 13.474, "b": 5.531, "c": 9.168, "beta": 95.82}, "sites": [["Bi", "2a", 0, 0, 0], ["Bi", "4c", 0.0698, 0.603, 0.7123], ["Bi", "4c", 0.1259, 0.0199, 0.4215], ["Bi", "4c", 0.1933, 0.5925, 0.1392], ["O", "2b", 0, 0.8057, 0.5], ["O", "4c", 0.0581, 0.8199, 0.2253], ["O", "4c", 0.1078, 0.7283, 0.9489], ["F", "2b", 0, 0.3002, 0.5], ["F", "4c", 0.0581, 0.3279, 0.2171], ["F", "4c", 0.1431, 0.9686, 0.6911], ["F", "4c", 0.1769, 0.2408, 0.9803], ["F", "4c", 0.1905, 0.6534, 0.4642], ["F", "4c", 0.2455, 0.965, 0.2422]], "relaxed_in": "SCAN", "starting_structure": "a measured one from the Crystallography Open Database", "before_relaxation": {"space_group": "C2", "cell": {"a": 13.524, "b": 5.529, "c": 9.189, "beta": 96.17}, "sites": [["Bi", "2a", 0, 0, 0], ["Bi", "4c", 0.0689, 0.6034, 0.7129], ["Bi", "4c", 0.1258, 0.0182, 0.4208], ["Bi", "4c", 0.1939, 0.5904, 0.1396], ["O", "2b", 0, 0.7394, 0.5], ["O", "4c", 0.076, 0.8084, 0.23], ["O", "4c", 0.101, 0.7234, 0.958], ["F", "2b", 0, 0.3204, 0.5], ["F", "4c", 0.053, 0.3134, 0.215], ["F", "4c", 0.141, 0.9934, 0.703], ["F", "4c", 0.181, 0.2354, 0.983], ["F", "4c", 0.195, 0.6744, 0.446], ["F", "4c", 0.245, 0.9864, 0.233]]}}, "values": {"volume_Å3_per_atom": 14.78, "density_g_per_cm3": 8.56, "formation_energy_eV_per_atom": -2.072, "band_gap_eV": 4.28, "least_direct_gap_eV": 4.3, "magnetic_order": "none"}, "measured": ["Measured at 293 K: a = 13.524 Å, b = 5.529 Å, c = 9.189 Å and β = 96.17° (European Journal of Solid State and Inorganic Chemistry 31, 943, 1994; COD 6000685). The relaxed volume is 0.5% smaller. In the measured cell, the relaxed fractional coordinates put the farthest atom 0.37 Å from its measured place. One F atom's nearest neighbours in the measured crystal include O at 2.32 Å, and in the relaxed one those two lie 2.80 Å apart."], "notes_on_the_results": {"notes": ["Relaxed Bi₇O₅F₁₁: space group C2, 23 atoms in the primitive cell, 14.78 Å³ per atom, 8.56 g/cm³", "Neighbours: Bi1 has 4 O (2 at 2.17 and 2 at 2.35 Å) and 4 F at 2.75 Å. Bi2 has 3 O (1 at 2.22, 1 at 2.28 and 1 at 2.36 Å) and 5 F at 2.27 to 2.94 Å [1 more F at 3.38 Å]. Bi3 has 6 F at 2.23 to 2.69 Å and 2 O at 2.23 and 2.25 Å. Bi4 has 2 O at 2.13 and 2.41 Å and 5 F at 2.31 to 2.66 Å [1 more F at 3.00 Å]. O1 and O2 have 4 Bi at 2.22 to 2.41 Å. O3 has 3 Bi (1 at 2.13, 1 at 2.17 and 1 at 2.28 Å). F1 and F2 have 4 Bi at 2.43 to 2.75 Å. F3 and F6 have 3 Bi at 2.27 to 2.66 Å. F4 has 3 Bi (1 at 2.31, 1 at 2.43 and 1 at 2.75 Å, the nearest two 123° apart). F5 has 4 Bi (1 at 2.23 and 3 at 2.69 to 3.00 Å). The shortest Bi–Bi distance is 3.58 Å.", "DFT ends in this structure both from the starting structure and from a learned potential's guess.", "Formation energy: −2.072 eV per atom, from rhombohedral Bi (space group R-3m), O₂ molecules and F₂ molecules.", "Magnetism: no moments survive from a start with parallel spins.", "Band gap (SCAN): 4.28 eV, indirect, from a point near k = (0, 0.33, 0.5) to the zone-boundary point k = (1, 0, 0). The least direct gap is 4.30 eV, at the zone-boundary point k = (1, 0, 0). Spin–orbit coupling, which is left out, may narrow this gap. In our tests on 266 insulators with bismuth, pooled over methods from PBE and r²SCAN to hybrids and G₀W₀, it took 0.45 eV off the gap in the median, and up to 1.7. Here k is in the reciprocal axes of the conventional cell."]}, "run_times": {"this_calculation": ["The learned potential PET-MAD, first guess at the structure, which DFT may not use (23 atoms): 12 s on 4 vCPUs (AMD EPYC).", "VASP, SCAN single point, 2 runs (23 atoms, 16 k-points, spin-polarised, light settings): 14 to 15 min each on 4 vCPUs (AMD EPYC).", "VASP, SCAN single point (23 atoms, 72 k-points): 4.8 min on 16 vCPUs (AMD EPYC).", "The learned potential PET-OMat, finite-difference Hessian to precondition DFT's relaxation, 2 runs (23 atoms): 13 to 14 s each on 4 vCPUs (AMD EPYC).", "VASP, SCAN relaxation, 2 runs (23 atoms): 10 min (16 k-points, 5 steps) and 14 min (12 k-points, 10 steps) on 16 vCPUs (AMD EPYC).", "VASP, SCAN single point with band energies (23 atoms, 30 k-points, bands at 134 k-points): 18 min on 16 vCPUs (AMD EPYC).", "Together these used 15 vCPU-hours."]}}